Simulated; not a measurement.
{"step": "HfCp2Cl2* + H* → HfCp2Cl* + HCl*", "abbreviations": {"Cp": "cyclopentadienyl, C5H5"}, "face": "HfN(100)", "about": "Part of a network of reactions for the thermal atomic layer deposition of HfN on itself. The slab was cut from the crystal at rev-vdW-DF2's lattice (a = 4.529 Å), and is 6.9 Å thick, with its lowest 50% of atoms held and Hf and N outermost. In rev-vdW-DF2 it had the lowest surface energy of 6 endings with the film's own formula, of 6 low-index faces that aren't polar, each in its smallest cell. In rev-vdW-DF2's tests of this slab with Cl, CO and an adatom, a finer k-mesh than the energies' moved an energy of adsorption by up to 0.02 eV (1.1%), a wider cell (where the site was the same) by 0.01 eV (0.6%), and more held layers by 0.07 eV (3.0%), where the percentages are of those energies' mean size. Its low work function can bring the program's warning of density in the vacuum, but 7.5 Å more vacuum moved the energies of NH₃, NH₂ and Br by at most 0.001 eV (0.1% of their binding). Vibrations are taken on a rigid slab, so by the reduced mass the stretch of a bond to one of its N, other than H's, can be a quarter or more too low.", "method": "Plane-wave PAW DFT in our DFT code. rev-vdW-DF2 made the structures and vibrations, from starts that learned potentials proposed, and r²SCAN+rVV10, optB88-vdW and RPBE are single points on those structures. optB88-vdW is close kin to rev-vdW-DF2, so their agreement shows little, and RPBE has no dispersion, so it binds large fragments too weakly. A star marks what is adsorbed. Each fragment is alone in its cell on a clean face, where a film that grows is crowded and rough. Energies are electronic, with no zero-point energy unless they say so. The slab is Hf60N60, with its lowest 60 atoms held, in a cell of 1.54 nm² by 27.5 Å, with a dipole correction. Its k-mesh is 2×2 shifted for structures and 3×3 shifted for energies, which are extrapolated from a Gaussian smearing of 0.2 eV. Each energy had a search for lower electronic states. rev-vdW-DF2's also tested for a magnet, and the other methods have spin only where it found one. Wavenumbers are with the slab held still, so by the reduced mass the stretch of a bond to one of its atoms is too low, by up to about half where that atom is much the lighter. Reactants and products are each at their lowest found, and apart, from runs that aren't among those timed here. For a metal complex that any cycle doses, a whole silane, H2, O2, O3 and N2O, that is only among the forms in which it lands from the gas. Atoms count as bonded within 1.22 times the sum of their covalent radii plus 0.1 Å, and hollows of different stacking aren't told apart.", "search": "The learned potential PET-MAD began 36 scans and 80 guesses with the bonds half made, and refined the lowest. Another learned potential climbed from 32 copies of the lowest tops. DFT tried 2 of the lowest paths, and a lower one may exist. Moves between sites and conformers are taken to be faster than the step. One calculator jumped between all these structures, which is the likely cause of any warning on its trajectory's energy.", "known_errors": ["Against 15 barriers of small molecules on Ru, Rh, Ir and NiAl, derived from measurements (three are those of functionals that match molecular beams, one of them RPBE), the mean absolute error was 0.41 eV (46% of the mean size) in rev-vdW-DF2, 0.50 (55%) in r²SCAN+rVV10, 0.35 (39%) in optB88-vdW and 0.16 (18%) in RPBE. On average rev-vdW-DF2 put the 7 from the gas 0.56 eV (77%) too low, the 5 splittings on the surface 0.29 eV (31%) too low and the 3 recombinations 0.28 eV (22%) too high. In rev-vdW-DF2, 29 differences between them of over 0.2 eV (0.87 on average) were 58% off, and 86% had the right sign. So rev-vdW-DF2 missed our pass mark (0.2 eV and 25%, with differences under 50% off and 85% right in sign). RPBE met it. Trends between faces are barely tested. No measured case had a halogen, a precursor or a large ligand, or was on Mo or a silicide.", "In all 26 whole reactions that were checked against tabulated enthalpies (of metal halides, carbonyls and RuO₄), all four methods put the way from the gaseous precursor to the film too far uphill, by a mean 1.6 to 1.9 eV a molecule (47% to 57% of the mean size). Their spread doesn't show this error, and how it's shared among the steps is unknown.", "A random 162 steps were searched again on PET-MAD alone, about three times as hard and from another seed. In rev-vdW-DF2 its top was over 0.1 eV lower (about 14% of a typical barrier) in 24, and that much higher in 11. Only 10 of the lower ones were converged saddles that lead to the products, and those were at most 0.5 eV lower.", "As a test of the program alone, VASP made r²SCAN+rVV10 single points on the same structures for 1099 steps of smaller fragments without spin. Its barriers differed from our DFT code's by a mean 0.004 eV (0.6% of their mean size), and by at most 0.03."], "outcome": "On the lowest proposed path DFT couldn't converge this step's saddle, so the barrier is only an estimate, which may be too high or too low. The top is no stationary point: DFT relaxed it with its reacting coordinates held where PET-MAD's path was highest, and with springs on any other bond within the adsorbate that was about to part. Its distances from the slab were held too, as a first relaxation slid away from that point or was otherwise unsound. ", "in_rev-vdW-DF2": {"apart": {"HfCp2Cl2*": "Cl to 1 Hf (×2)", "H*": "H to 1 Hf", "HfCp2Cl*": "Hf to 4 Hf and 1 N; C to 1 Hf (×3); Cl to 1 Hf"}, "at_the_top": {"bonds_to_the_slab_Å": {"Cl22–Hf(s)": [2.61], "Cl23–Hf(s)": [2.8, 2.91], "H24–N(s)": [1.06]}, "own_bonds_Å": {"Hf1–C2": 2.5, "Hf1–C4": 2.46, "C2–C4": 1.42, "Hf1–C6": 2.43, "C4–C6": 1.43, "Hf1–C8": 2.46, "C6–C8": 1.43, "Hf1–C10": 2.48, "C2–C10": 1.42, "C8–C10": 1.43, "Hf1–C12": 2.49, "Hf1–C14": 2.45, "C12–C14": 1.43, "Hf1–C16": 2.43, "C14–C16": 1.43, "Hf1–C18": 2.44, "C16–C18": 1.43, "Hf1–C20": 2.49, "C12–C20": 1.42, "C18–C20": 1.42, "Hf1–Cl22": 2.52}, "bader_charge_e": -0.66, "bader_charges_e": {"Hf1": 1.7, "C2": -0.21, "C4": -0.18, "C6": -0.17, "C8": -0.15, "C10": -0.16, "C12": -0.19, "C14": -0.19, "C16": -0.17, "C18": -0.17, "C20": -0.13, "Cl22": -0.74, "Cl23": -0.74}, "work_function_eV": {"clean": 2.87, "with_it": 2.78}, "d_band_centre_of_the_bonded_atoms_when_clean_eV": 1.44, "moment_of_the_cell_μB": 1.22, "largest_move_of_a_slab_atom_Å": 0.15, "wavenumbers_cm-1": "43i 16 23 33 37 46 50 67 91 125 133 158 195 223 242 256 269 284 293 302 310 586 588 592 592 717 743 746 752 760 772 786 823 825 829 829 837 843 848 862 863 990 995 1000 1006 1048 1050 1052 1067 1105 1106 1242 1252 1342 1344 1352 1353 1404 1413 1415 1415 2691 3053 3077 3108 3133 3134 3142 3144 3151 3153 3157", "structure_Å": "Hf1 0.00 0.00 3.68; C2 2.44 0.02 3.15; H3 2.86 0.40 2.21; C4 2.07 -1.32 3.45; H5 2.08 -2.17 2.77; C6 1.65 -1.37 4.82; H7 1.33 -2.25 5.36; C8 1.79 -0.06 5.35; H9 1.57 0.24 6.37; C10 2.25 0.80 4.31; H11 2.43 1.87 4.39; C12 -2.26 1.03 3.50; H13 -2.83 0.99 2.58; C14 -1.33 2.05 3.88; H15 -1.07 2.95 3.32; C16 -0.84 1.71 5.17; H17 -0.12 2.30 5.74; C18 -1.44 0.48 5.58; H19 -1.28 -0.03 6.53; C20 -2.33 0.08 4.56; H21 -2.92 -0.83 4.55; Cl22 -0.96 -2.04 2.55; Cl23 1.08 3.91 2.28; H24 -0.25 3.48 0.99; Hf(s) -0.82 -1.63 -0.03; Hf(s) 0.79 5.42 -0.07; Hf(s) 1.57 2.26 -0.07; N(s) -0.52 3.40 -0.03"}}, "notes": ["HCl* has no energy, as it relaxed to Cl* + H*.", "HfCp2Cl2* is taken as it lands from the gas, with no full bond from its Hf to the slab. A form with one may be much lower, and may be the one in which it lands on another face.", "Whatever has over nine atoms other than H is in a wider cell than the rest. Each energy is taken against its own cell's clean slab."], "run_times": ["a search for a fragment's poses with the learned potential PET-MAD (143 atoms): 1,351 s on 16 vCPUs (AMD EPYC).", "a search for a step's saddles with the learned potential PET-MAD (144 atoms): 4,564 s on 16 vCPUs (Intel Xeon).", "rev-vdW-DF2 search for a saddle and its ends in our DFT code, with the learned potential PET-MAD choosing the steps (144 atoms): 26,964 s on 16 vCPUs (Intel Xeon).", "rev-vdW-DF2 relaxation of a slab in our DFT code (120 atoms): 125 s on 16 vCPUs (AMD EPYC).", "a run of our DFT code that needed more memory (120 atoms): 345 s on 16 vCPUs (AMD EPYC).", "rev-vdW-DF2 single point on a slab in our DFT code, with a search for lower electronic states, 2 runs (120 to 144 atoms): 673 to 1,102 s each on 32 vCPUs (AMD EPYC, Intel Xeon).", "r²SCAN+rVV10 single point on a slab in our DFT code, with a search for lower electronic states (120 atoms): 994 s on 16 vCPUs (Intel Xeon).", "optB88-vdW single point on a slab in our DFT code, with a search for lower electronic states (120 atoms): 323 s on 16 vCPUs (Intel Xeon).", "RPBE single point on a slab in our DFT code, with a search for lower electronic states (120 atoms): 226 s on 16 vCPUs (Intel Xeon).", "rev-vdW-DF2 single point on a slab in our DFT code, with a search for lower electronic states (120 atoms): 122 s on 16 vCPUs (AMD EPYC).", "searches for saddles and their ends with a learned potential, and not DFT (144 atoms): 30 s on one shared H100.", "rev-vdW-DF2 relaxation of a held top in our DFT code, with the learned potential PET-MAD choosing the steps (144 atoms): 404 s on 16 vCPUs (AMD EPYC).", "r²SCAN+rVV10 single point on a slab in our DFT code, with a search for lower electronic states (144 atoms): 1,271 s on 32 vCPUs (Intel Xeon).", "optB88-vdW single point on a slab in our DFT code, with a search for lower electronic states (144 atoms): 732 s on 32 vCPUs (AMD EPYC).", "RPBE single point on a slab in our DFT code, with a search for lower electronic states (144 atoms): 515 s on 32 vCPUs (AMD EPYC).", "rev-vdW-DF2 force constants of an adsorbate by finite differences in our DFT code, 4 runs (144 atoms): 3,667 to 7,461 s each on 16 vCPUs (AMD EPYC, Intel Xeon)."]}